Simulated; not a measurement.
{"subject": "Segregation of N as an interstitial to the coincidence interface of RuAl(110) with Ti-terminated TiN(111)", "series": ["Guests as interstitials at the coincidence interface of RuAl(110) with Ti-terminated TiN(111), in which the guest changes", "N as an interstitial at the interfaces of RuAl (CsCl type), in which the other material or the faces that meet changes"], "method": "Plane-wave PAW r²SCAN, at a cutoff of 510 eV, with no spin–orbit coupling, zero-point energy or entropy. The periodic cell has 303 sites and one guest for every 1.64 nm² of the interface, 8.9 Å from its images. Its size is fixed, and its second interface, whose atoms are held, is 12.9 Å away across the RuAl. The learned potential PET-MAD proposed forms at the interface from 66 starts. r²SCAN relaxed 6 of those forms, mostly the likeliest to be lowest. The perfect crystal, in a cell of 128 sites, was searched likewise. Throughout, the perfect crystal included, the guest is an added atom. It may prefer another sort of site, which isn't compared here. A guest beside a vacancy wasn't tried, and a large one may lie lower there. Nor was it tried on the sites of the TiN or inside that, where it may lie lower. Relaxations ran to 0.015 eV/Å, looser than the program's default, on 3 k-points with a Gaussian smearing of 0.25 eV. Each energy is a single point on 17 k-points, at a smearing of 0.15 eV, with a search for lower electronic states, extrapolated to no smearing. In those the program solves a few k-points and interpolates to the rest, which isn't its default, and the search's trials take a coarser mesh. The other cells' meshes are about as dense. The other methods are such single points on r²SCAN's lowest structures, scaled to their own volume of RuAl: PBEsol (480 eV, lengths × 0.9975) and RPBE (480 eV, lengths × 1.0131). Neighbours are an element's atoms up to 1.25 times as far as its nearest. A segregation energy is a form's energy less that of the guest's lowest form in the perfect crystal, so a negative one means that the interface binds it. Whether the guest would dissolve or precipitate isn't tested.", "known_errors": "In our tests on 6 cases at interfaces, twice the area moved the lowest segregation energy by 0.04 eV on average (8% of the mean size, and at most 0.11 eV), and the change in the work of separation by 0.07 eV on average (8% of the mean size, and at most 0.18 eV). Harder searches on other potentials found a form over 0.05 eV lower, in the bulk or at the interface, in none of 20 random cases, and on the faces in 4 of 20. None of those tests had a compound wire or SiO2. An added guest in a conducting compound has many forms. ", "lab_check": "Too few measurements could be compared to pass or fail our segregation energies at interfaces. Against the only one, a loosely measured enthalpy at Al's interface with Al₂O₃, r²SCAN bound the guest too weakly, by 57% of the measured size.", "clean_interface": {"method": "r²SCAN", "surface_cells_of_wire_and_partner": [13, 21], "angle_between_their_shortest_lattice_vectors_deg": 11.3, "wire_strain_percent": 0, "partner_principal_strains_percent": [1.7, -1.2], "wire_thickness_A": 12.9, "partner_thickness_A": 9.5, "wire_atoms_in_a_full_layer": 26, "wire_atoms_added_at_the_interface": 0, "wires_outer_layers": [{"atoms": 26, "spacing_from_the_partners_first_layer_A": 2.29}], "pairs_across_the_interface": {"Al-N": {"shortest_A": 3.57}, "Al-Ti": {"shortest_A": 2.63, "within_3.37_A": {"pairs_per_nm2": 20.8, "mean_A": 2.97}}, "Ru-N": {"shortest_A": 3.34}, "Ru-Ti": {"shortest_A": 2.37, "within_3.67_A": {"pairs_per_nm2": 28.1, "mean_A": 2.94}}}, "work_of_separation_J_m2": 4.7, "work_of_parting_one_layer_within_the_wire_J_m2": 4.18, "found_by": "learned potentials' searches over translations and the number of the wire's formula units, with the lowest forms relaxed in r²SCAN. The orientation and termination were chosen, and the interface was kept sharp."}, "in_the_perfect_crystal": [{"form": "interstitial", "r²SCAN": {"nearest_site_of_the_clean_cell_A": 1.49, "guest_to_neighbours_A": {"Al": [1.83, 1.83], "Ru": [2.1, 2.1, 2.1, 2.1]}, "guest_Voronoi_volume_A3": 8.0, "largest_move_of_the_host_A": 0.33, "guest_Bader_charge_e": -1.75}}], "at_the_interface": [{"form": "interstitial, on the plane", "such_places_per_nm2": 0.61, "r²SCAN": {"nearest_site_of_the_clean_cell_A": 1.74, "guest_to_neighbours_A": {"Al": [1.92], "Ti": [2.0, 2.04, 2.16], "Ru": [2.01, 2.11]}, "guest_Voronoi_volume_A3": 8.5, "largest_move_of_the_host_A": 0.19, "guest_Bader_charge_e": -1.76, "segregation_energy_eV": -2.3}}, {"form": "interstitial, on the plane", "such_places_per_nm2": 0.61, "r²SCAN": {"nearest_site_of_the_clean_cell_A": 1.7, "guest_to_neighbours_A": {"Al": [1.9], "Ru": [2.02, 2.07], "Ti": [2.03, 2.03, 2.17], "N": [2.5]}, "guest_Voronoi_volume_A3": 8.4, "largest_move_of_the_host_A": 0.19, "guest_Bader_charge_e": -1.75, "segregation_energy_eV": -1.76}}, {"form": "interstitial, on the plane", "such_places_per_nm2": 0.61, "r²SCAN": {"nearest_site_of_the_clean_cell_A": 1.69, "guest_to_neighbours_A": {"Al": [1.89], "Ti": [1.99, 2.02, 2.18], "Ru": [2.05, 2.15]}, "guest_Voronoi_volume_A3": 8.6, "largest_move_of_the_host_A": 0.22, "guest_Bader_charge_e": -1.78, "segregation_energy_eV": -1.72}}, {"form": "interstitial, on the plane", "such_places_per_nm2": 0.61, "r²SCAN": {"nearest_site_of_the_clean_cell_A": 1.83, "guest_to_neighbours_A": {"Al": [1.97, 2.12], "Ti": [2.02, 2.11, 2.22], "Ru": [2.19, 2.48]}, "guest_Voronoi_volume_A3": 9.0, "largest_move_of_the_host_A": 0.14, "guest_Bader_charge_e": -1.92, "segregation_energy_eV": -1.68}}, {"form": "interstitial, on the plane", "such_places_per_nm2": 0.61, "r²SCAN": {"nearest_site_of_the_clean_cell_A": 1.73, "guest_to_neighbours_A": {"Ti": [1.94, 2.0, 2.08], "Ru": [2.0], "Al": [2.0, 2.28]}, "guest_Voronoi_volume_A3": 8.6, "largest_move_of_the_host_A": 0.27, "guest_Bader_charge_e": -1.87, "segregation_energy_eV": -1.51}}, {"form": "interstitial, on the plane", "such_places_per_nm2": 0.61, "r²SCAN": {"nearest_site_of_the_clean_cell_A": 1.86, "guest_to_neighbours_A": {"Al": [1.97, 2.12], "Ti": [2.02, 2.09, 2.25], "Ru": [2.26, 2.43]}, "guest_Voronoi_volume_A3": 9.2, "largest_move_of_the_host_A": 0.15, "guest_Bader_charge_e": -1.91, "segregation_energy_eV": -1.47}}], "lowest_form": {"segregation_energy_eV": {"r²SCAN": -2.3, "PBEsol": -2.33, "RPBE": -2.19}, "agreement": "The methods agree on the sign. In r²SCAN, PBEsol and RPBE the interface binds the guest. They span 0.14 eV, or 6% of the largest."}, "cohesion": {"method": "The cell is parted between its two materials by 13 Å of vacuum, with a dipole correction, and relaxed. The change in the work of separation is the guest's energy on the faces less that in its lowest form at the interface (Rice and Wang's measure), so a positive one strengthens it and a negative one embrittles it. This is ideal brittle parting, with no plasticity, and it matters only as far as the guest gathers there. r²SCAN relaxed 4 of the potential's forms on the faces. The two materials stay joined at the cell's second interface.", "lab_check": "This sort missed its lab check, of the sign of a guest's effect on adhesion. With the guest in the lowest form that counted on either face, r²SCAN (in some cases r²SCAN+rVV10) had the right sign in 12 of 13 cases where it lowers a measured adhesion, and in 6 of 11 where it raises one (3 of 11 before we found values on oxides' faces unsound, and stopped counting them). With the guest kept on the wire's face those were 9 of 13 and 9 of 11. Most of the measurements are loose, and a bare face can be far more reactive than a real one.", "doubts": ["Some of these results are doubtful; see the notes after them."], "with_the_guest_on_the_face_of_the_wire": {"form": "added, 1.1 Å beyond the outermost plane of the face of RuAl", "r²SCAN": {"guest_to_neighbours_A": {"Ru": [1.85, 1.85], "Al": [2.01]}, "largest_move_of_the_host_A": 0.17, "guest_Bader_charge_e": -1.16, "change_in_work_function_eV": 0.06, "segregation_energy_eV": -1.38}, "change_in_work_of_separation_eV_per_guest": {"r²SCAN": 0.93, "PBEsol": 0.85, "RPBE": 0.6}, "at_this_coverage": {"r²SCAN": {"J_m2": 0.09, "percent_of_the_clean_work": 1.9}}, "agreement": "The methods agree on the sign. In r²SCAN, PBEsol and RPBE it raises the work of this parting, which isn't the easiest. They span 0.33 eV, or 35% of the largest."}, "with_the_guest_on_the_face_of_the_other_material": {"form": "added, 1.1 Å beyond the outermost plane of the face of TiN", "r²SCAN": {"guest_to_neighbours_A": {"Ti": [1.93, 1.93, 1.93]}, "largest_move_of_the_host_A": 0.15, "guest_Bader_charge_e": -1.51, "change_in_work_function_eV": 0.04, "segregation_energy_eV": -3.07}, "change_in_work_of_separation_eV_per_guest": {"r²SCAN": -0.77, "PBEsol": -0.66, "RPBE": -0.98}, "at_this_coverage": {"r²SCAN": {"J_m2": -0.08, "percent_of_the_clean_work": -1.6}}, "agreement": "The methods agree on the sign. In r²SCAN, PBEsol and RPBE it lowers the work of separation of the interface. They span 0.32 eV, or 33% of the largest."}, "notes_on_the_results": {"doubts": ["In r²SCAN, PBEsol and RPBE, on the faces, the cell without the guest is magnetic, and the guest can change its moments.", "The clean RuAl parts more easily within itself, so this isn't where the joint would break, and its own atoms may also gain by staying on the other face."]}}, "structure": {"about": "The lowest form at the interface, relaxed in r²SCAN, in Å, from the guest outwards. The interface is normal to z.", "cell": [[-2.983, 8.436, 0.0], [-17.896, -4.218, 0.0], [0.049, 0.296, 22.402]], "atoms": "N 0.00 0.00 0.00; Al -0.02 1.35 -1.37; Ti -1.20 1.09 1.17; Ru 1.35 -0.96 -1.13; Ti -0.19 -1.63 1.21; Ru -1.58 -0.95 -1.03; Ti 1.77 0.51 1.13; N 0.47 1.65 2.28; N -1.51 -0.54 2.36; N 1.49 -1.15 2.32; Al -0.11 -3.09 -1.24; Al -0.14 -0.85 -3.31; Al 2.89 1.27 -1.33; Al -3.03 1.19 -1.24; Ti -3.18 -1.06 1.13; Ti 0.18 -0.01 3.54; Ti 0.73 3.35 1.10; Ti 2.79 -2.24 1.15; Ru -1.50 3.30 -1.04; Ru 1.36 1.27 -3.36; Ru 1.55 3.36 -1.13; Ru -1.63 1.25 -3.30; N -2.54 2.26 2.32; N -0.54 -3.37 2.33; N 3.48 1.02 2.25; Ru 4.15 -0.92 -1.08; Al 2.81 -0.84 -3.36; Al 2.90 -3.10 -1.39; Al -3.18 -2.94 -1.23; Ti -0.85 2.79 3.49; Ti -1.84 -2.24 3.53; Al -3.13 -0.84 -3.22; Ti -2.83 0.58 3.56; Ti -2.14 -3.92 1.16; Ti 2.15 2.18 3.45; Ti -2.22 3.91 1.16; Ru 1.34 -2.97 -3.32; Ti 1.14 -2.83 3.51; Ru -1.65 -2.94 -3.24; Ti -4.21 1.70 1.18; Ti 3.17 -0.64 3.47; Al -0.13 3.36 -3.34; Ti 3.77 2.72 1.09; Ru -4.62 -0.83 -0.99; Ti 4.86 -0.10 1.09; N -3.47 -2.76 2.33; N -1.16 1.10 4.76; N -0.16 -1.72 4.76; N -4.49 0.04 2.37; N 2.46 3.86 2.25; N 1.84 0.49 4.73; N 2.44 -3.95 2.29; N 4.48 -1.76 2.26; Al 2.85 3.40 -3.38; Al -0.16 1.29 -5.45; Ru 4.30 1.31 -3.35; Al -3.12 3.37 -3.24; Ru 1.32 -0.83 -5.43; Ru -1.66 -0.82 -5.36; Ru -4.56 3.32 -0.94; Ru 4.37 3.55 -1.08; Ru -4.62 1.29 -3.24; N 0.84 3.30 4.72; N -3.15 -1.10 4.78; N 2.83 -2.32 4.72; Al 5.68 1.37 -1.29; Al -0.17 -2.94 -5.41; Ti -5.07 -3.33 1.19; Ti -4.81 -1.65 3.52; Ti -3.82 3.39 3.53; Ti -1.46 -0.60 6.01; Ti 0.51 1.63 5.99; Ru 4.30 -2.95 -3.44; Ti -6.13 -0.52 1.12; Ti 1.51 -1.21 6.00; Al 2.82 1.29 -5.49; Al -6.08 1.29 -1.19; Al -3.15 1.30 -5.39; Ru -4.67 -2.90 -3.24; Ti 5.14 1.57 3.46; Ti 4.13 -3.45 3.47; N -2.15 3.91 4.76; N -2.16 -3.92 4.78; N -4.14 1.71 4.79; Ru 1.33 3.39 -5.46; Ru -1.66 3.39 -5.39; Ti 5.81 -2.90 1.11; N -5.48 2.85 2.34; N 3.82 2.70 4.70; Al 5.78 -2.89 -1.51; Al 5.73 -0.79 -3.36; N 4.81 -0.12 4.71; Al -3.15 -5.03 -3.18; N 5.48 3.22 2.27; Al 2.79 -2.93 -5.50; Ti -3.80 -4.46 3.55; Al -3.15 -2.92 -5.35; Ru -4.68 -4.94 -0.93; Ti -2.46 2.22 6.02; Ti -5.81 1.16 3.56; N 6.52 0.41 2.29; Ti -0.50 -3.41 6.01; Ti 4.15 4.38 3.46; Ti 3.48 1.03 5.95; Al -6.16 -0.78 -3.19; Al -6.26 -2.85 -1.22; Ru 4.29 -0.82 -5.46; Ru -4.65 -0.81 -5.31; Ru 7.04 -0.74 -1.11; Ti 6.16 -1.27 3.45; N -6.43 -2.18 2.33; N 0.21 -0.08 7.20; Ti 6.83 2.10 1.11; Ti -0.48 4.43 5.97; Al 5.79 3.45 -3.30; Ti -3.50 -2.79 6.03; Ti 2.51 3.84 5.94; Ti -4.46 0.03 6.04; Al -0.18 -0.79 -7.50; Ti -7.12 2.28 1.18; Ti 5.85 4.85 1.15; Ti 4.49 -1.78 5.98; N -5.42 -4.99 2.37; Ru 4.31 3.41 -5.45; N -0.76 2.75 7.20; N -1.81 -2.28 7.18; N -2.76 0.53 7.22; N -5.13 -3.31 4.79; Ru -7.67 -0.72 -0.97; N 2.18 2.15 7.16; N -6.13 -0.50 4.80; N 1.19 -2.88 7.15; Ru 1.31 1.31 -7.59; Ru -1.68 1.32 -7.52; N -7.45 0.61 2.36; Ru -4.65 3.40 -5.33; N 3.15 -0.67 7.18; Ti 7.90 -0.69 1.10; N 5.81 -2.92 4.70; Al 5.79 1.30 -5.46; Ru 7.25 1.34 -3.30; Al -3.15 -0.80 -7.41; Al 2.80 -0.81 -7.56; Ru 7.25 3.55 -0.97; Al 5.70 5.68 -1.39; N 7.49 -2.39 2.23; Ru 1.29 -2.91 -7.56; Ru -1.67 -2.90 -7.50; Al -6.15 1.31 -5.35; Al -0.19 3.42 -7.53; Ru -7.64 1.34 -3.22; Ti -1.08 1.10 8.37; Al 5.79 -2.92 -5.53; N 6.80 2.10 4.73; Ru 7.28 -2.87 -3.43; Ti -0.13 -1.81 8.36; Al -6.18 -4.98 -3.20; Ti 1.82 0.49 8.35; Ti -6.76 -3.85 3.56; Ti -8.03 -2.73 1.21; Ti -7.77 -1.06 3.52; Ti -5.44 2.84 6.06; Al -6.15 -2.91 -5.35; Ru -4.66 -5.02 -5.31; Ti 5.48 3.25 5.96; Al 2.81 3.40 -7.57; Ti 6.44 0.43 5.94; Ti 7.15 3.76 3.49; Al -3.18 3.42 -7.47; Al 8.61 1.39 -1.22; Ru -7.68 -2.87 -3.25; Ru 4.30 1.29 -7.60; N -3.77 3.37 7.25; N -4.81 -1.66 7.24; N -7.12 2.31 4.80; Ru -4.66 1.31 -7.46; N 5.10 1.56 7.13; Ti 8.14 0.96 3.52; N 5.80 4.91 4.73; N 4.17 -3.47 7.14; Ti -3.11 -1.18 8.34; Ti 0.93 3.31 8.33; Ti -7.03 -5.52 1.17; Ru 7.27 -0.80 -5.43; Ti -6.49 -2.16 6.05; N 7.79 -0.72 4.72; Ti -9.10 0.02 1.14; N 8.48 2.61 2.30; Ti 2.85 -2.38 8.39; Ru 4.29 -2.92 -7.60; Ru -4.64 -2.92 -7.45; Ru -7.83 -4.92 -1.02; N -3.82 -4.44 7.25; N -5.76 1.16 7.26; Ru -7.65 -0.79 -5.31; Al 8.72 -0.74 -3.30; Al -9.16 1.44 -1.22; N 4.16 4.39 7.14; Ti -2.05 3.89 8.31; Ti -4.02 1.69 8.42; Ti -2.13 -3.92 8.38; N 6.11 -1.25 7.17; Al -3.17 -5.02 -7.43; N 7.48 5.44 2.29; Ti -5.46 -5.00 6.04; Ti 3.83 2.73 8.32; Al 5.80 -0.82 -7.56; Ti 4.75 -0.10 8.31; Ti -7.46 0.63 6.03; Ti -8.78 1.76 3.53; Al -6.14 -0.81 -7.37; Ru 7.27 3.42 -5.37; Al 5.80 5.53 -5.48; Al -9.16 -0.75 -3.21; Ru 7.26 5.58 -3.30; Ru -1.70 -0.75 -9.57; Ru 1.29 -0.77 -9.65; Al -0.23 1.35 -9.68; N -8.12 -2.71 4.77; N 9.52 -0.18 2.34; Ti 7.45 -2.37 5.98; Ti 9.14 -1.86 3.48; Al -0.22 -2.86 -9.66; Al 5.80 3.39 -7.53; N -7.12 -5.53 4.77; Al 2.80 1.30 -9.72; Al -3.22 1.36 -9.59; N -9.11 0.10 4.77; Ru 1.28 3.43 -9.68; Ru -1.72 3.47 -9.62; Al 8.75 1.31 -5.40; Ti -6.14 -0.52 8.38; Ti -5.20 -3.32 8.40; Al 2.78 -2.88 -9.70; Al -3.15 -2.90 -9.58; Ru 7.29 1.28 -7.55; Ru -4.65 -0.78 -9.47; Ru -7.64 -5.00 -5.36; Ti 5.82 -2.91 8.38; Ru 4.31 -0.82 -9.67; Ru 1.25 1.68 10.44; N -6.85 -3.84 7.21; Al -9.13 1.32 -5.38; Ti 8.44 2.65 6.02; N -7.82 -1.04 7.27; Ru -7.64 1.29 -7.46; Al -0.21 -0.38 10.76; N 7.11 3.79 7.21; N 8.06 0.97 7.16; Ru -1.82 1.73 10.54; Ru 1.29 -2.49 10.49; Al -6.14 -5.03 -7.45; Ti 6.71 2.09 8.33; Ru -1.64 -2.51 10.51; Ru -1.70 -4.99 -9.57; Ru 7.30 -2.94 -7.60; Ti 7.44 5.47 6.01; Ru -7.63 -2.93 -7.48; Ru 4.30 3.37 -9.68; Al 2.86 -0.50 10.73; Ti 9.43 -0.17 5.98; Ti -7.08 2.29 8.41; Ti 5.80 4.99 8.36; Ti 7.71 -0.70 8.29; Al -3.18 -0.37 10.89; Al -0.28 3.82 10.71; Al 5.82 1.25 -9.71; Ru 4.37 1.50 10.43; Al -6.19 1.31 -9.53; N -8.79 1.79 7.23; Al 8.79 -0.82 -7.50; Ru 4.33 -2.60 10.48; Al 2.79 3.71 10.69; Al 5.80 -2.94 -9.72; Al -6.09 -2.94 -9.54; N 9.09 -1.82 7.19; Ru -4.49 -2.53 10.57; Ru -4.65 -5.04 -9.56; Ru -4.81 1.64 10.65; Al -9.14 -0.82 -7.43; Ru 7.29 5.50 -7.53; Al -3.26 3.80 10.77; Ti -8.23 -2.73 8.40; Ru 7.33 -0.86 -9.65; Ru -7.63 -0.86 -9.47; Al -3.18 -4.70 10.82; Al 5.96 -0.58 10.72; Ti -7.16 -5.52 8.39; Ti -9.15 0.16 8.35; Ru 7.30 3.34 -9.61; Al 5.82 5.46 -9.70; Al -6.08 -0.54 11.01; Ru 4.39 5.72 10.47; Al 5.87 3.56 10.72; Ru 7.52 1.49 10.52; Al 8.83 1.23 -9.61; Ru -7.66 1.45 10.58; Ru -7.35 -2.69 10.61; Al -5.99 -4.80 10.78; Ru -7.60 -5.07 -9.61; Al -9.13 1.26 -9.61; Al 8.98 -0.60 10.71; Ru 7.37 5.67 10.47; Al -8.98 -0.68 10.89"}, "run_times": ["relaxations with the learned potential PET-MAD, which propose the guest's sites, 3 runs (128 to 303 atoms): 101 to 853 s each on 16 vCPUs (AMD EPYC).", "r²SCAN relaxation, 2 runs (128 to 129 atoms): 128 to 190 s each on 8 vCPUs (AMD EPYC).", "r²SCAN single point, with a search for lower electronic states, in the DFT code, 11 runs (128 to 304 atoms): 37 to 263 s each on one H200.", "PBEsol stresses of the perfect crystal, for its lattice, in the DFT code (2 atoms): 5 s on 16 vCPUs (AMD EPYC).", "PBEsol single point, with a search for lower electronic states, in the DFT code (129 atoms): 23 s on one H100.", "PBEsol single point, with a search for lower electronic states, in the DFT code, 6 runs (128 to 304 atoms): 22 to 73 s each on one H200.", "RPBE stresses of the perfect crystal, for its lattice, in the DFT code (2 atoms): 5 s on 16 vCPUs (AMD EPYC).", "RPBE single point, with a search for lower electronic states, in the DFT code, 4 runs (129 to 304 atoms): 22 to 66 s each on one H200.", "RPBE single point, with a search for lower electronic states, in the DFT code, 3 runs (128 to 303 atoms): 24 to 60 s each on one H100.", "r²SCAN relaxation, 14 runs (303 to 304 atoms): 16 to 92 s each on one H200.", "r²SCAN single point, with a search for lower electronic states, in the DFT code (303 atoms): 256 s on one H100."]}